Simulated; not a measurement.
{"formula": "In2SeS2", "space_group": "I4_1md", "property": "shifts of the vibrations at Γ with pressure", "method": {"name": "harmonic modes at Γ, from force constants by displacements in r²SCAN+rVV10, in cells with 2% less and more volume, with the shape and atoms relaxed", "program": "The DFT code, with our own scripts for the modes and their slopes", "known_error": "In our tests on 14 insulators without moments, half of 62 measured slopes, all under 10 cm⁻¹ per GPa, were met within 0.4, and nine in ten within 1.1."}, "notes": ["A Grüneisen parameter is −d ln ν/d ln V, and a slope is that times the frequency over the bulk modulus, both at zero pressure and 0 K.", "Under 50 cm⁻¹ neither a Grüneisen parameter nor a slope counts as a value, since a small error in the forces can change them much.", "In our tests, two codes' Grüneisen parameters differed by up to 0.15 for lines above 170 cm⁻¹, and mostly by up to 0.4 for those from 90 to 150, and none under 90 was compared. For a line near 90 cm⁻¹ that pressure softens fast, they were −5.9 and −4.4.", "Polar modes are taken at their transverse frequencies.", "The remaining notes are on the crystal's structure and ground state.", "The gap in r²SCAN+rVV10 is typically 20 to 30% too narrow, by our tests."], "values": {"highest_mode_slope_cm-1_per_GPa": 9.8, "highest_mode_gruneisen_parameter": 0.57, "least_gruneisen_parameter_of_modes_from_50_cm-1": -0.1, "modes": [{"frequency_cm-1": 31, "symmetry": "B2", "allowed_in": "Raman", "gruneisen_parameter": null, "slope_cm-1_per_GPa": null, "kinetic_energy_and_motion": "In 83%, S 17%"}, {"frequency_cm-1": 41, "symmetry": "E", "allowed_in": "Raman and infrared", "gruneisen_parameter": null, "slope_cm-1_per_GPa": null, "kinetic_energy_and_motion": "In 65%, Se 27%"}, {"frequency_cm-1": 47, "symmetry": "E", "allowed_in": "Raman and infrared", "gruneisen_parameter": null, "slope_cm-1_per_GPa": null, "kinetic_energy_and_motion": "Se 77%, In 19%"}, {"frequency_cm-1": 74, "symmetry": "B1", "allowed_in": "Raman", "gruneisen_parameter": 0.4, "slope_cm-1_per_GPa": 1.3, "kinetic_energy_and_motion": "In 49%, Se 45%"}, {"frequency_cm-1": 77, "symmetry": "A2", "allowed_in": "neither Raman nor infrared", "gruneisen_parameter": -0.1, "slope_cm-1_per_GPa": -0.3, "kinetic_energy_and_motion": "In 90%"}, {"frequency_cm-1": 86, "symmetry": "E", "allowed_in": "Raman and infrared", "gruneisen_parameter": 0.1, "slope_cm-1_per_GPa": 0.3, "kinetic_energy_and_motion": "In 69%, S 25%"}, {"frequency_cm-1": 110, "symmetry": "A1", "allowed_in": "Raman and infrared", "gruneisen_parameter": 0.2, "slope_cm-1_per_GPa": 1.3, "kinetic_energy_and_motion": "In 66%, Se 27%"}, {"frequency_cm-1": 160, "symmetry": "B1", "allowed_in": "Raman", "gruneisen_parameter": 0.1, "slope_cm-1_per_GPa": 0.9, "kinetic_energy_and_motion": "In 80%, S 16%"}, {"frequency_cm-1": 211, "symmetry": "A1", "allowed_in": "Raman and infrared", "gruneisen_parameter": 0.35, "slope_cm-1_per_GPa": 3.6, "kinetic_energy_and_motion": "Se 49%, In 28%, S 22%; stretches In–Se"}, {"frequency_cm-1": 218, "symmetry": "B1", "allowed_in": "Raman", "gruneisen_parameter": 0.31, "slope_cm-1_per_GPa": 3.3, "kinetic_energy_and_motion": "Se 52%, In 42%; stretches In–Se"}, {"frequency_cm-1": 219, "symmetry": "E", "allowed_in": "Raman and infrared", "gruneisen_parameter": 0.04, "slope_cm-1_per_GPa": 0.4, "kinetic_energy_and_motion": "Se 62%, In 30%; stretches In–Se"}, {"frequency_cm-1": 228, "symmetry": "B2", "allowed_in": "Raman", "gruneisen_parameter": 0.47, "slope_cm-1_per_GPa": 5.2, "kinetic_energy_and_motion": "S 83%, In 17%; stretches In–S"}, {"frequency_cm-1": 244, "symmetry": "E", "allowed_in": "Raman and infrared", "gruneisen_parameter": 0.36, "slope_cm-1_per_GPa": 4.3, "kinetic_energy_and_motion": "S 80%; stretches In–S"}, {"frequency_cm-1": 253, "symmetry": "A2", "allowed_in": "neither Raman nor infrared", "gruneisen_parameter": 0.64, "slope_cm-1_per_GPa": 8.0, "kinetic_energy_and_motion": "S 90%; stretches In–S"}, {"frequency_cm-1": 278, "symmetry": "E", "allowed_in": "Raman and infrared", "gruneisen_parameter": 0.69, "slope_cm-1_per_GPa": 9.4, "kinetic_energy_and_motion": "S 71%, In 28%; stretches In–S"}, {"frequency_cm-1": 293, "symmetry": "A1", "allowed_in": "Raman and infrared", "gruneisen_parameter": 0.39, "slope_cm-1_per_GPa": 5.6, "kinetic_energy_and_motion": "S 78%, In 21%; stretches In–S"}, {"frequency_cm-1": 294, "symmetry": "B1", "allowed_in": "Raman", "gruneisen_parameter": 0.68, "slope_cm-1_per_GPa": 9.8, "kinetic_energy_and_motion": "S 81%, In 19%; stretches In–S"}, {"frequency_cm-1": 307, "symmetry": "E", "allowed_in": "Raman and infrared", "gruneisen_parameter": 0.69, "slope_cm-1_per_GPa": 10.3, "kinetic_energy_and_motion": "S 86%; stretches In–S"}, {"frequency_cm-1": 310, "symmetry": "A1", "allowed_in": "Raman and infrared", "gruneisen_parameter": 0.62, "slope_cm-1_per_GPa": 9.4, "kinetic_energy_and_motion": "S 76%, In 23%; stretches In–S"}, {"frequency_cm-1": 354, "symmetry": "B1", "allowed_in": "Raman", "gruneisen_parameter": 0.57, "slope_cm-1_per_GPa": 9.8, "kinetic_energy_and_motion": "S 90%; stretches In–S"}], "bulk_modulus_GPa": 20, "percent_change_of_axes_for_1_percent_of_volume": {"a": 0.3, "c": 0.39}}, "structure": {"cell": {"a": 7.324, "c": 11.245}, "sites": [["In", "8b", 0, 0.234, 0], ["Se", "4a", 0, 0, 0.6066], ["S", "8b", 0, 0.2499, 0.2194]], "relaxed_in": "r²SCAN+rVV10", "starting_structure": "a calculated one, made by putting other elements into a structure from the Materials Project or the Crystallography Open Database and relaxing it with the learned potential PET-OMat"}, "ground_state": {"method": "r²SCAN+rVV10", "program": "dft", "energy_above_hull_meV_per_atom": 70, "magnetic_order": "none"}, "notes_on_the_results": {"notes": ["A separate calculation of its harmonic spectrum, by frozen waves, found no imaginary mode at its own wavevectors."]}, "run_times": {"this_property": ["r²SCAN+rVV10 relaxation in a fixed cell, 7 runs (10 atoms, 5×5×5 k-mesh): from 7 s (1 step) to 20 s (5 steps) on 16 vCPUs (AMD EPYC), summing to 90 s.", "r²SCAN+rVV10 finite-difference Γ-point phonons with their ground state, 3 runs (10 atoms, 75 k-points): 50 to 59 s each on 16 vCPUs (AMD EPYC), summing to 2.8 min.", "Together these used 69 vCPU-minutes."]}}